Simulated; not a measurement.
{"formula": "La2CrO6", "space_group": "C2/c", "property": "surface energy and band edges", "of": {"face": "(2 0 -1)", "termination": "2 O, with O at 0.22 Å beneath it as cut"}, "method": {"name": "r²SCAN on a slab, with HSE06 for the band edges that are marked so", "program": "dft", "known_error": "In our tests on ten faces, ionisation energies were on average 0.4 eV off in HSE06 and 0.8 in r²SCAN, and up to 1.1 and 1.7 too low (MgO), and seven faces' affinities 0.3 and 0.4 eV off on average, and up to 0.9 and 1.2; the surface energy is untested."}, "notes": ["The band edges are the crystal's own, and leave out the face's states in the gap.", "The cut breaks 14.6 La–O (2.44 to 2.77 Å) bonds per nm², for the two new faces together.", "The slab is bare and stoichiometric. A learned potential (PET-OMat) chose its cut and starting positions, from which r²SCAN relaxed it, with its middle held. A reconstruction may have been missed.", "The remaining notes are on the crystal's structure and ground state.", "The gap in r²SCAN is typically 20 to 30% too narrow, by our tests."], "values": {"surface_energy_J_per_m2": 0.61, "ionisation_energy_eV": 6.65, "electron_affinity_eV": 4.39, "ionisation_energy_hse06_eV": 7.3, "electron_affinity_hse06_eV": 4.01, "gap_at_face_eV": 1.99, "filled_surface_states_above_valence_top_eV": 0.27, "tensile_surface_stress_averaged_over_directions_N_per_m": 1.8, "outer_atoms_move_out_from_slab_middle_A": {"O": 0.04}}, "structure": {"cell": {"a": 14.443, "b": 4.403, "c": 8.447, "beta": 107.29}, "sites": [["La", "8f", 0.1697, 0.0077, 0.0847], ["Cr", "4e", 0, 0.4581, 0.25], ["O", "8f", 0.0013, 0.2368, 0.4074], ["O", "8f", 0.0978, 0.3329, 0.7976], ["O", "8f", 0.2437, 0.4791, 0.622]], "relaxed_in": "r²SCAN", "starting_structure": "a measured one from the Crystallography Open Database", "slab": {"atoms": 54, "thickness_A": 18.7, "surface_cell": {"a": 4.4, "b": 9.6, "gamma": 76.7}}}, "ground_state": {"method": "r²SCAN", "program": "dft", "energy_above_hull_meV_per_atom": 0, "magnetic_order": "none"}, "run_times": {"this_property": ["The learned potential PET-OMat, first guess at the structure, which DFT may not use (18 atoms): 7 s on 4 vCPUs (Intel Xeon).", "The learned potential PET-OMat, screening and relaxations of candidate slabs, 3 runs (at most 128 atoms): from 84 s (1 face) to 14 min (13 faces) on 16 vCPUs (AMD EPYC), summing to 17 min.", "r²SCAN relaxation in a fixed cell, 6 runs (cell with vacuum): from 25 s (54 atoms, 8 k-points, 5 steps) to 71 s (108 atoms, 4 k-points, 6 steps) on 16 vCPUs, summing to 4.1 min.", "r²SCAN single point, 7 runs (cell with vacuum): from 13 s (36 atoms, 15 k-points) to 63 s (108 atoms, 9 k-points) on 16 vCPUs (AMD EPYC), summing to 3.7 min.", "r²SCAN single point, 5 runs: from 15 s (18 atoms, 45 k-points) to 29 s (36 atoms, 6 k-points, cell with vacuum) on 4 vCPUs (AMD EPYC), summing to 1.8 min.", "r²SCAN single point with band energies, 3 runs (cell with vacuum): from 41 s (54 atoms, 15 k-points, bands at 26 k-points) to 1.8 min (108 atoms, 9 k-points, bands at 17 k-points) on 16 vCPUs (AMD EPYC), summing to 3.2 min.", "r²SCAN single point with band energies (18 atoms, 36 k-points, bands at 1 k-point): 12 s on 4 vCPUs (AMD EPYC).", "HSE06 single point with band energies (18 atoms, 36 k-points, bands at 4 k-points): 34 s on 16 vCPUs (AMD EPYC).", "HSE06 single point (72 atoms, 4 k-points, cell with vacuum): 59 min on 32 vCPUs (AMD EPYC).", "HSE06 single point, 2 runs (36 atoms, 6 k-points, cell with vacuum): 5.9 to 9.3 min each on 16 vCPUs (AMD EPYC).", "Together these used 43 vCPU-hours.", "These runs were for 3 cuts of its faces together."]}}